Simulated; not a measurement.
{"formula": "KCeO2", "space_group": "R-3m", "property": "magnetic ordering temperature, exchange couplings and magnons", "method": {"name": "r²SCAN+U (U = 1 eV on Ce) fit to collinear orders' energies, with a classical Monte Carlo", "program": "The DFT code and UppASD 6.0.2", "known_error": "Our tests had too few crystals with such spins to give its error."}, "notes": ["These values belong to the calculated collinear order, which may well not be the real one, and another order would have others.", "The couplings are from the energies of collinear orders, with the relaxed crystal held. 14 runs were made, in cells of up to 16 atoms. The k-meshes have 36 to 100 points.", "The Curie–Weiss temperature is much rougher than an ordering temperature, and can have the wrong sign where couplings compete.", "With the same couplings, quantum spins S would have mean-field and Curie–Weiss temperatures (S + 1)/S times as large as these classical ones.", "With a U the couplings and magnons may still be too strong. Classical spins order too low, which can hide that in the temperature.", "The remaining notes are on the crystal's structure and ground state.", "In our tests on UO₂, CeO₂ and CeF₃, the gap in r²SCAN+U was about 1 to 3 eV too narrow (against the measured gaps in Chen and Kaltsoyannis, J. Phys. Chem. C 126, 11426, 2022; Lukens et al., Chemical Science, 2023; and Itoh et al., Journal of Luminescence, 2009).", "r²SCAN+U can choose the wrong magnetic order, or give one to a crystal that really has none."], "caution": "Some of these results are doubtful; see the notes after them.", "structure": {"cell": {"a": 3.66, "c": 18.636}, "sites": [["K", "3a", 0, 0, 0], ["Ce", "3b", 0, 0, 0.5], ["O", "6c", 0, 0, 0.2307]], "relaxed_in": "r²SCAN+U (U = 1 eV on Ce)", "starting_structure": "a calculated one from the Alexandria database"}, "values": {"neel_temperature_K": null}, "ground_state": {"method": "r²SCAN+U", "program": "dft", "energy_above_hull_meV_per_atom": 0, "magnetic_order": "antiferromagnetic"}, "notes_on_the_results": {"notes": ["Because of the f moments of Ce, none of the figures below is given as a value.", "They are fitted to E = −Σ J e·e over pairs of unit vectors, so a positive J favours parallel spins. There are 4 couplings, out to 7.3 Å, which take in those of longer bonds. The fit misses the energies by 0.00 meV per spin, where those energies span 0.88 meV per spin. The spins are Ce 1.0 μB, by the orders' net moments. Spin–orbit coupling is left out, and the functional describes the f moments of Ce badly, so what follows may be far from the truth.", "The chief couplings in meV, each with the first atom's number of such neighbours and how their spins lie: Ce–Ce −0.22 (6 at 3.66 Å, 67% opposed), +0.03 (6 at 6.34 Å, 33% opposed), −0.01 (6 at 6.56 Å, 67% opposed), −0.01 (6 at 7.32 Å, 67% opposed).", "All of one atom's couplings add up to: Ce +0.52 meV. In such a sum each counts as positive where it favours this order. In the model, parallel spins lie 0.88 meV per spin above this order, with the structure held.", "Cooled in UppASD, the model ends in a spiral or canted state, 0.16 meV per spin below this order. That gain is 38.6% of the cooled state's energy. In that state the Ce–Ce pairs at 3.66 Å that are parallel in this order have a mean cosine of −0.50, and the Ce–Ce pairs at 3.66 Å that are opposed in this order have a mean cosine of −0.50.", "In a classical Monte Carlo (UppASD) the cooled state orders at 1.3 K, against 3.3 K in mean field. That state isn't the collinear order that was calculated. In one direction its order has next to no stiffness, since its layers or chains are hardly coupled or since couplings cancel, and a lone layer or chain of such spins never quite orders. So the Monte Carlo's figure is only an estimate: the temperature at which the order spreads across the finite sample that was simulated, or across one of its layers. Whether and where the real crystal orders would depend on its anisotropy and on quantum fluctuations, which are left out. The Curie–Weiss temperature is −4.8 K for these classical spins."]}, "run_times": {"this_property": ["r²SCAN+U single point, 14 runs (spin-polarised): from 30 s (8 atoms, 60 k-points) to 3.9 min (16 atoms, 48 k-points) on 4 vCPUs (Intel Xeon), summing to 18 min.", "UppASD, classical Heisenberg Monte Carlo temperature scan with the model's ground state (4 spins and 48 couplings per cell, supercells of some thousands of spins): 84 s on 16 vCPUs (AMD EPYC).", "Together these used 94 vCPU-minutes."]}}